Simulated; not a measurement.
{"formula": "MgCdGe2P4", "space_group": "I-4", "property": "phonon spectrum", "method": {"name": "harmonic phonons by finite displacements in r²SCAN", "program": "The DFT code for the forces and phonopy 4.13 for the interpolation, with our own scripts for the force constants and sums", "known_error": "In our tests of r²SCAN on insulators without moments, the highest optical frequency at Γ, without any longitudinal shift, was typically 1.3% from the measured one (91 crystals) and the entropy at 298 K 1.2% (62), with nine in ten within about 6 and 4%, but one soft polar mode was 30% too low."}, "notes": ["The force constants are from frozen waves at 4 distinct wavevectors, on a superlattice that is at least 11 Å across.", "The LO–TO splitting is from Born charges and ε∞ found by perturbation theory with r²SCAN.", "The optical frequencies at Γ are without the shift of the longitudinal modes.", "The sums over the modes are given whether or not the crystal survives to each temperature, and leave out anharmonicity and thermal expansion.", "An instability between the calculated wavevectors could be missed, as could a weak one to a uniform strain.", "The Debye temperature is that of a Debye spectrum with the same mean frequency, and can lie far from the usual one, which rests on the sound waves.", "The dispersion's lines are in the reciprocal axes of the conventional cell, and run from Γ up to the wave that doubles the primitive cell. A point with * is interpolated, which is least sure for the lowest branches, and can make a real mode imaginary. At ζ = 0 the longitudinal modes have their shift for that direction.", "Wavevectors q are in the reciprocal axes of the conventional cell.", "The remaining notes are on the crystal's structure and ground state.", "The gap in r²SCAN is typically 20 to 30% too narrow, by our tests."], "structure": {"cell": {"a": 5.76, "c": 10.725}, "sites": [["Mg", "2a", 0, 0, 0], ["Cd", "2c", 0, 0.5, 0.25], ["Ge", "2b", 0, 0, 0.5], ["Ge", "2d", 0, 0.5, 0.75], ["P", "8g", 0.218, 0.2529, 0.6233]], "relaxed_in": "r²SCAN", "starting_structure": "a calculated one from the Open Quantum Materials Database"}, "values": {"has_imaginary_modes": false, "highest_frequency_cm-1": 404, "optical_frequencies_at_gamma_cm-1": [83, 83, 88, 141, 141, 146, 215, 215, 241, 289, 314, 315, 315, 315, 348, 366, 366, 375, 375, 382, 384], "highest_longitudinal_frequency_at_gamma_cm-1": 404, "frequencies_at_zone_boundary_cm-1": {"q = (1/2, 1/2, 0)": [60, 61, 65, 83, 85, 101, 116, 132, 179, 206, 212, 243, 277, 306, 317, 320, 355, 357, 365, 367, 370, 376, 378, 380], "q = (1/2, 0, 1/2)": [61, 75, 79, 86, 104, 115, 136, 152, 159, 190, 204, 216, 267, 295, 314, 320, 340, 360, 364, 372, 376, 379, 390, 393], "q = (0, 0, 1)": [62, 62, 70, 95, 95, 104, 104, 120, 146, 174, 230, 230, 290, 324, 324, 332, 346, 360, 367, 367, 376, 376, 377, 379]}, "dispersion_cm-1": {"(ζ, 0, 0)": {"ζ = 0": [0, 0, 0, 83, 83, 88, 141, 141, 146, 215, 217, 241, 289, 314, 315, 315, 319, 348, 366, 369, 375, 382, 384, 404], "ζ = 1/4*": [44, 47, 68, 84, 92, 97, 126, 142, 157, 206, 211, 236, 277, 302, 315, 318, 329, 349, 366, 370, 374, 382, 388, 401], "ζ = 1/2*": [63, 73, 77, 92, 104, 112, 131, 147, 165, 194, 199, 218, 267, 295, 315, 320, 341, 358, 366, 369, 377, 380, 390, 393], "ζ = 3/4*": [67, 69, 72, 98, 102, 107, 114, 130, 162, 178, 217, 224, 281, 302, 320, 326, 354, 363, 365, 372, 374, 375, 380, 385], "ζ = 1": [62, 62, 70, 95, 95, 104, 104, 120, 146, 174, 230, 230, 290, 324, 324, 332, 346, 360, 367, 367, 376, 376, 377, 379]}, "(ζ, ζ, 0)": {"ζ = 0": [0, 0, 0, 83, 83, 88, 141, 141, 146, 215, 217, 241, 289, 314, 315, 315, 319, 348, 366, 369, 375, 382, 384, 404], "ζ = 1/8*": [31, 35, 53, 83, 86, 93, 130, 139, 155, 211, 213, 240, 283, 306, 313, 320, 325, 348, 366, 372, 375, 381, 385, 403], "ζ = 1/4*": [53, 62, 77, 83, 92, 105, 119, 134, 161, 205, 208, 238, 275, 302, 313, 322, 333, 351, 365, 373, 376, 377, 385, 397], "ζ = 3/8*": [61, 66, 71, 83, 98, 103, 112, 131, 169, 206, 210, 241, 275, 303, 316, 321, 343, 357, 365, 369, 374, 377, 380, 387], "ζ = 1/2": [60, 61, 65, 83, 85, 101, 116, 132, 179, 206, 212, 243, 277, 306, 317, 320, 355, 357, 365, 367, 370, 376, 378, 380]}, "(0, 0, ζ)": {"ζ = 0": [0, 0, 0, 83, 83, 88, 141, 141, 147, 215, 215, 242, 289, 314, 315, 315, 334, 348, 366, 366, 375, 375, 384, 395], "ζ = 1/4*": [22, 22, 39, 83, 83, 88, 136, 136, 143, 218, 218, 236, 289, 316, 316, 316, 333, 352, 366, 366, 375, 375, 382, 394], "ζ = 1/2*": [43, 43, 68, 84, 84, 94, 126, 126, 134, 218, 225, 225, 289, 319, 319, 324, 333, 361, 367, 367, 376, 376, 377, 390], "ζ = 3/4*": [58, 58, 71, 88, 88, 114, 114, 119, 128, 193, 229, 229, 290, 322, 322, 330, 338, 367, 367, 367, 371, 376, 376, 385], "ζ = 1": [62, 62, 70, 95, 95, 104, 104, 120, 146, 174, 230, 230, 290, 324, 324, 332, 346, 360, 367, 367, 376, 376, 377, 379]}}, "density_of_states": {"bin_width_cm-1": 25, "percent_of_modes": [0, 1, 10, 9, 8, 6, 3, 3, 8, 2, 2, 5, 9, 4, 16, 14, 0]}, "mean_frequency_cm-1": 238, "mean_frequency_by_element_cm-1": {"Mg": 250, "Cd": 100, "Ge": 192, "P": 293}, "debye_temperature_of_the_mean_frequency_K": 457, "widest_gap_cm-1": 24, "branch_groups": [{"branches": 12, "range_cm-1": [0, 243], "kinetic_energy_percent": {"Ge": 38, "P": 26, "Cd": 24, "Mg": 13}}, {"branches": 12, "range_cm-1": [267, 404], "kinetic_energy_percent": {"P": 74, "Ge": 12, "Mg": 12}}], "zero_point_energy_meV_per_atom": 44.3, "vibrational_free_energy_meV_per_atom": {"50 K": 44, "100 K": 41, "200 K": 26, "298 K": 2, "600 K": -111, "1000 K": -320}, "vibrational_entropy_J_per_K_mol_atoms": {"50 K": 2.9, "100 K": 8.5, "200 K": 19.2, "298 K": 27.4, "600 K": 43.7, "1000 K": 56.2}, "isochoric_heat_capacity_J_per_K_mol_atoms": {"50 K": 5.4, "100 K": 11.5, "200 K": 19.1, "298 K": 21.9, "600 K": 24.1, "1000 K": 24.6}, "isochoric_specific_heat_at_298_K_J_per_g_K": 0.432, "mean_on_site_force_constant_N_per_m": {"Mg": 105, "Cd": 95, "Ge": 207, "P": 175}, "rms_displacement_along_one_axis_at_298_K_Å": {"Mg": 0.108, "Cd": 0.111, "Ge": 0.086, "P": 0.091}, "rms_displacement_along_one_axis_at_0_K_Å": {"Mg": 0.06, "Cd": 0.044, "Ge": 0.041, "P": 0.049}, "rms_displacement_by_axis_at_298_K_Å": {"Mg": {"c": 0.115, "perpendicular to c": 0.104}, "Cd": {"c": 0.117, "perpendicular to c": 0.108}, "Ge": {"c": 0.084, "perpendicular to c": 0.087}, "P": {"c": 0.095, "perpendicular to c": 0.089}}}, "ground_state": {"method": "r²SCAN", "program": "dft", "energy_above_hull_meV_per_atom": 0, "magnetic_order": "none"}, "notes_on_the_results": {"notes": ["The zone's boundary is listed only where a wave doubles the cell. The softest mode there has 68% of its kinetic energy on Cd, 18% on P and 15% on Ge, and moves the atoms mostly perpendicular to c. Cd moves furthest."]}, "run_times": {"this_property": ["r²SCAN single point, 15 runs (8 atoms, 128 k-points): 13 to 20 s each on 4 vCPUs (AMD EPYC), summing to 4.5 min.", "r²SCAN single point, 44 runs (16 atoms, 64 k-points): 6 to 16 s each on 16 vCPUs (AMD EPYC), summing to 7.6 min.", "r²SCAN DFPT permittivity and Born charges with their ground state (8 atoms, 5×5×5 k-mesh, further k-points of its own for the field's response): 33 s on 16 vCPUs (AMD EPYC).", "phonopy, phonon spectrum and thermal properties from given force constants (8 atoms): 2 s on 4 vCPUs (AMD EPYC).", "phonopy, phonon density of states from given force constants (8 atoms): 1 s on 4 vCPUs (AMD EPYC).", "phonopy, phonon dispersion from given force constants (8 atoms): 1 s on 4 vCPUs (AMD EPYC).", "Together these used 2.5 vCPU-hours."]}}